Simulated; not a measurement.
{"step": "Al(iPr-amd)(CH3)* → Al(CH3)* + iPr-amd*", "abbreviations": {"iPr-amd": "N,N'-diisopropylacetamidinate, C8H17N2"}, "face": "NiAl(100)", "about": "Part of a network of reactions for the thermal atomic layer deposition of NiAl on itself. The slab was cut from the crystal at rev-vdW-DF2's lattice (a = 2.881 Å), and is 8.6 Å thick, with its lowest 57% of atoms held and Al outermost. In rev-vdW-DF2 its surface energy is 26% above that of the lowest face that was tried, (110), at chemical potentials midway between those of the film's equilibria with its two neighbouring solids. In rev-vdW-DF2's tests of this slab with Cl, CO and an adatom, a finer k-mesh than the energies' moved an energy of adsorption by up to 0.02 eV (1.4%), a wider cell (where the site was the same) by 0.007 eV (0.4%), and more held layers by 0.03 eV (1.9%), where the percentages are of those energies' mean size.", "method": "Plane-wave PAW DFT in our DFT code. rev-vdW-DF2 made the structures and vibrations, from starts that learned potentials proposed, and r²SCAN+rVV10, optB88-vdW and RPBE are single points on those structures. optB88-vdW is close kin to rev-vdW-DF2, so their agreement shows little, and RPBE has no dispersion, so it binds large fragments too weakly. A star marks what is adsorbed. Each fragment is alone in its cell on a clean face, where a film that grows is crowded and rough. Energies are electronic, with no zero-point energy unless they say so. The slab is Al72Ni54, with its lowest 72 atoms held, in a cell of 1.49 nm² by 27.5 Å, with a dipole correction. Its k-mesh is 2×2 shifted for structures and 3×3 shifted for energies, which are extrapolated from a Gaussian smearing of 0.2 eV. Each energy had a search for lower electronic states. rev-vdW-DF2's also tested for a magnet, and the other methods have spin only where it found one. Wavenumbers are with the slab held still, so by the reduced mass the stretch of a bond to one of its atoms is too low, by up to about half where that atom is much the lighter. Reactants and products are each at their lowest found, and apart, from runs that aren't among those timed here. Atoms count as bonded within 1.22 times the sum of their covalent radii plus 0.1 Å, and hollows of different stacking aren't told apart.", "search": "The learned potential PET-MAD began 32 scans, and refined the lowest. Another learned potential climbed from 32 copies of the lowest tops. DFT tried 3 of the lowest paths, and a lower one may exist. Moves between sites and conformers are taken to be faster than the step. One calculator jumped between all these structures, which is the likely cause of any warning on its trajectory's energy.", "known_errors": ["Against 15 barriers of small molecules on Ru, Rh, Ir and NiAl, derived from measurements (three are those of functionals that match molecular beams, one of them RPBE), the mean absolute error was 0.41 eV (46% of the mean size) in rev-vdW-DF2, 0.50 (55%) in r²SCAN+rVV10, 0.35 (39%) in optB88-vdW and 0.16 (18%) in RPBE. On average rev-vdW-DF2 put the 7 from the gas 0.56 eV (77%) too low, the 5 splittings on the surface 0.29 eV (31%) too low and the 3 recombinations 0.28 eV (22%) too high. In rev-vdW-DF2, 29 differences between them of over 0.2 eV (0.87 on average) were 58% off, and 86% had the right sign. So rev-vdW-DF2 missed our pass mark (0.2 eV and 25%, with differences under 50% off and 85% right in sign). RPBE met it. Trends between faces are barely tested. No measured case had a halogen, a precursor or a large ligand, or was on Mo or a silicide.", "In all 26 whole reactions that were checked against tabulated enthalpies (of metal halides, carbonyls and RuO₄), all four methods put the way from the gaseous precursor to the film too far uphill, by a mean 1.6 to 1.9 eV a molecule (47% to 57% of the mean size). Their spread doesn't show this error, and how it's shared among the steps is unknown.", "A random 162 steps were searched again on PET-MAD alone, about three times as hard and from another seed. In rev-vdW-DF2 its top was over 0.1 eV lower (about 14% of a typical barrier) in 24, and that much higher in 11. Only 10 of the lower ones were converged saddles that lead to the products, and those were at most 0.5 eV lower.", "As a test of the program alone, VASP made r²SCAN+rVV10 single points on the same structures for 1099 steps of smaller fragments without spin. Its barriers differed from our DFT code's by a mean 0.004 eV (0.6% of their mean size), and by at most 0.03."], "outcome": "The top is a saddle that was converged on DFT's forces, with a negative curvature along its mode. DFT relaxations from its two sides gave the structures before and after it. Those could stop at 0.05 eV/Å, so either may be a shelf and no true minimum. It's the highest point of a path of several stages, not all of which DFT followed.", "top_above_the_reactants_eV": {"rev-vdW-DF2": 0.94, "r²SCAN+rVV10": 1.09, "optB88-vdW": 0.98, "RPBE": 0.86, "range": "0.23 eV, 24% of their mean size (0.15 eV without RPBE)"}, "reaction_energy_eV": {"rev-vdW-DF2": -0.45, "r²SCAN+rVV10": -0.42, "optB88-vdW": -0.4, "RPBE": -1.18, "range": "0.78 eV, 127% of their mean size (0.05 eV without RPBE)", "signs": "agree"}, "rates": {"about": "By transition-state theory, at kT/h over the highest in free energy of the top and the two sides, with no tunnelling, diffusion or count of equivalent paths. Where two fragments meet, a constant is per site, and is to be multiplied by both coverages. The adsorbate's atoms vibrate harmonically on a rigid slab, with imaginary modes and those under 50 cm⁻¹ raised to that, which understates the entropy of what is loosely bound.", "°C": [200, 300, 400], "forward": {"rev-vdW-DF2_zero_point_change_to_the_top_eV": -0.04, "rev-vdW-DF2_prefactor_over_the_top_at_300_°C_per_s": "6.7e+12", "log10_rate_constant_per_s": {"rev-vdW-DF2": [3.2, 4.9, 6.1], "r²SCAN+rVV10": [1.7, 3.7, 5.0], "optB88-vdW": [2.7, 4.5, 5.8], "RPBE": [4.1, 5.6, 6.7], "range": [2.4, 1.9, 1.7], "range_without_RPBE": [1.5, 1.2, 1.1]}}, "backward": {"rev-vdW-DF2_zero_point_change_to_the_top_eV": -0.06, "rev-vdW-DF2_prefactor_over_the_top_at_300_°C_per_s": "3.5e+10", "log10_rate_constant_per_s": {"rev-vdW-DF2": [-3.6, -1.2, 0.6], "r²SCAN+rVV10": [-4.8, -2.1, -0.2], "optB88-vdW": [-3.5, -1.1, 0.7], "RPBE": [-10.4, -6.8, -4.2], "range": [6.9, 5.7, 4.9], "range_without_RPBE": [1.3, 1.0, 0.9]}}}, "in_rev-vdW-DF2": {"apart": {"Al(iPr-amd)(CH3)*": "Al to 3 Al; C to 1 Al; N to 1 Al (×2)", "Al(CH3)*": "Al to 4 Al", "iPr-amd*": "N to 1 Al (×2)"}, "along_the_path": {"before": {"eV_against_the_top_on_the_structures_mesh": -0.33, "parting_Al1–N11_Å": 2.07, "bonded": "Al to 4 Al; C to 1 Al; N to 1 Al; N to 2 Al"}, "top": {"eV_against_the_top_on_the_structures_mesh": 0.0, "parting_Al1–N11_Å": 3.07, "bonded": "Al to 2 Al; C to 1 Al; N to 1 Al; N to 2 Al"}, "after": {"eV_against_the_top_on_the_structures_mesh": -1.17, "parting_Al1–N11_Å": 5.2, "bonded": "Al to 4 Al; C to 1 Al; N to 1 Al; N to 2 Al"}}, "at_the_top": {"bonds_to_the_slab_Å": {"Al1–Al(s)": [2.57, 2.58], "C10–Al(s)": [2.14], "N11–Al(s)": [1.93], "N22–Al(s)": [1.99, 2.11]}, "own_bonds_Å": {"Al1–C2": 1.98, "C6–C10": 1.54, "C10–N11": 1.5, "N11–C12": 1.49, "C12–C14": 1.54, "C12–C18": 1.52, "C10–N22": 1.54, "N22–C23": 1.52, "C23–C25": 1.53, "C23–C29": 1.53}, "bader_charge_e": "not given, as its basins were doubtful", "work_function_eV": {"clean": 4.24, "with_it": 3.71}, "largest_move_of_a_slab_atom_Å": 0.2, "wavenumbers_cm-1": "72i 70 79 80 87 99 124 131 143 164 171 181 188 199 201 217 219 223 263 268 278 291 331 390 399 409 417 457 492 567 574 594 617 637 660 725 764 825 836 883 894 904 915 923 947 1008 1036 1067 1089 1091 1108 1112 1146 1153 1156 1282 1286 1308 1338 1338 1339 1359 1360 1366 1388 1396 1399 1410 1412 1420 1428 1432 1439 1442 1456 1469 2810 2869 2885 2905 2907 2923 2941 2951 2953 2959 2961 2977 2984 2998 2999 3005 3017 3030 3031 3079", "structure_Å": "Al1 0.00 0.00 2.12; C2 0.36 0.05 4.07; H3 -0.25 0.77 4.62; H4 1.42 0.36 4.17; H5 0.26 -0.94 4.54; C6 -4.23 -3.22 2.77; H7 -3.81 -3.45 3.76; H8 -5.10 -2.58 2.91; H9 -4.61 -4.18 2.36; C10 -3.27 -2.61 1.74; N11 -2.82 -1.19 1.94; C12 -3.52 -0.44 3.02; H13 -4.62 -0.61 2.90; C14 -3.12 -0.86 4.45; H15 -3.28 -1.92 4.66; H16 -2.06 -0.63 4.62; H17 -3.71 -0.29 5.18; C18 -3.32 1.06 2.94; H19 -2.26 1.35 3.05; H20 -3.89 1.56 3.74; H21 -3.67 1.50 1.99; N22 -2.03 -3.50 1.52; C23 -1.44 -3.93 2.85; H24 -1.81 -3.19 3.58; C25 0.09 -3.86 2.92; H26 0.48 -2.89 2.56; H27 0.41 -3.97 3.97; H28 0.56 -4.67 2.35; C29 -1.89 -5.33 3.27; H30 -2.97 -5.47 3.20; H31 -1.58 -5.54 4.30; H32 -1.41 -6.09 2.62; Al(s) 1.41 -0.77 0.10; Al(s) -0.62 1.41 0.07; Al(s) -4.51 -2.67 0.00; Al(s) -2.62 -0.58 0.12; Al(s) -0.73 -2.72 0.06; Al(s) -2.55 -4.69 0.02"}}, "notes": ["Whatever has over nine atoms other than H is in a wider cell than the rest. Each energy is taken against its own cell's clean slab."], "run_times": ["a search for a fragment's poses with the learned potential PET-MAD (158 atoms): 1,069 s on 16 vCPUs (AMD EPYC).", "a search for a step's saddles with the learned potential PET-MAD (158 atoms): 3,787 s on 16 vCPUs (AMD EPYC).", "rev-vdW-DF2 search for a saddle and its ends in our DFT code, with the learned potential PET-MAD choosing the steps, 2 runs (158 atoms): 989 to 1,527 s each on 16 vCPUs (AMD EPYC).", "rev-vdW-DF2 relaxation of a slab in our DFT code (126 atoms): 69 s on 16 vCPUs (Intel Xeon).", "rev-vdW-DF2 single point on a slab in our DFT code, with a search for lower electronic states, 3 runs (126 to 158 atoms): 41 to 2,756 s each on 16 vCPUs (AMD EPYC, Intel Xeon).", "r²SCAN+rVV10 single point on a slab in our DFT code, with a search for lower electronic states, 2 runs (126 to 158 atoms): 247 to 311 s each on 16 vCPUs (AMD EPYC, Intel Xeon).", "optB88-vdW single point on a slab in our DFT code, with a search for lower electronic states, 2 runs (126 to 158 atoms): 74 to 259 s each on 16 vCPUs (AMD EPYC, Intel Xeon).", "RPBE single point on a slab in our DFT code, with a search for lower electronic states, 2 runs (126 to 158 atoms): 142 to 196 s each on 16 vCPUs (Intel Xeon).", "searches for saddles and their ends with a learned potential, and not DFT (158 atoms): 41 s on one shared H100.", "rev-vdW-DF2 force constants of an adsorbate by finite differences in our DFT code, 6 runs (158 atoms): 857 to 2,794 s each on 16 vCPUs (AMD EPYC, Intel Xeon)."]}